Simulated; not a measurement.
{"series": "Capture at the levels of C_O–v_O in Hf₀.₅Zr₀.₅O₂ in hafnia's polar orthorhombic form, with Hf and Zr in alternate (001) planes", "what_changes": "the charge", "about": "These values are gathered from the members' own records, and the series may have further members that aren't given here. A pair of members is compared in the methods that have both. The methods disagree on it if two put it in opposite orders, each by more than any stated margin, and it's otherwise too close to tell if one is within that margin. Signs are counted likewise. A percentage is null where the mean size is within the margin. Agreement between methods doesn't show that they're right.", "quantities": [{"quantity": "the level above the valence band, in eV", "methods_and_checks": ["DFT, in supercells of 120 to 224 sites, with the screened hybrid HSE06, r²SCAN with 1/ε∞ of exact exchange (DD-r²SCAN), the middle-range hybrid HISS and plain r²SCAN. Each has its own band edges and its own curves, along the line between the two charges' minima. A small v is a vacancy. HSE06's levels passed their lab check, missing 55 measured ones, mostly in Si, Ge and GaN, by 0.13 eV on average (10% of the gap), while HISS's and r²SCAN's failed it. HSE06's differences within a host missed by 0.14 eV, nearly their own mean size, its only three in oxides were about 0.4 eV too shallow, and no gate oxide or silicon nitride was checked."], "members": [{"member": "(+3/+2)", "note": "It lies on site 1 of O's 4 kinds (1 Hf and 2 Zr at a mean 2.11 Å in the crystal) and site 2 of O's 4 kinds (2 Hf and 1 Zr at a mean 2.11 Å in the crystal). Its own record has further notes. In C_O–v_O(+3), C has left its site. In C_O–v_O(+2), C has left its site.", "HSE06": 2.54, "DD-r²SCAN": 2.97, "HISS": 3.18, "r²SCAN": 1.81}, {"member": "(0/-1)", "note": "It lies on site 1 of O's 4 kinds (1 Hf and 2 Zr at a mean 2.11 Å in the crystal) and site 4 of O's 4 kinds (2 Hf and 2 Zr at a mean 2.19 Å in the crystal). -1 is never the stable charge. Its own record has further notes.", "HSE06": 4.39, "DD-r²SCAN": 4.71, "HISS": 5.03, "r²SCAN": 3.54}], "agreement": {"margin": 0.03, "all methods": {"on_each_member's_sign": {"disagree": 0}, "on_each_pair's_order": {"disagree": 0}}, "DD-r²SCAN against HSE06": {"on_each_member's_sign": {"disagree": 0}, "on_each_pair's_order": {"disagree": 0}, "mean_difference": 0.375, "mean_absolute_difference_as_percent_of_the_mean_size": 10.8, "mean_absolute_difference_in_changes_between_members_as_percent_of_their_mean_size": 5.9}, "HISS against HSE06": {"on_each_member's_sign": {"disagree": 0}, "on_each_pair's_order": {"disagree": 0}, "mean_difference": 0.64, "mean_absolute_difference_as_percent_of_the_mean_size": 18.5, "mean_absolute_difference_in_changes_between_members_as_percent_of_their_mean_size": 0.0}, "r²SCAN against HSE06": {"on_each_member's_sign": {"disagree": 0}, "on_each_pair's_order": {"disagree": 0}, "mean_difference": -0.79, "mean_absolute_difference_as_percent_of_the_mean_size": 22.8, "mean_absolute_difference_in_changes_between_members_as_percent_of_their_mean_size": 6.5}}}, {"quantity": "the mean of the two charges' relaxation energies, in eV", "methods_and_checks": ["DFT, in supercells of 120 to 224 sites, with the screened hybrid HSE06, r²SCAN with 1/ε∞ of exact exchange (DD-r²SCAN), the middle-range hybrid HISS and plain r²SCAN. Each has its own band edges and its own curves, along the line between the two charges' minima. A small v is a vacancy. These missed their lab check: 20 in HSE06, mostly in GaN, were too large by 0.17 eV on average (53% of their mean), as an offset and not a factor, though changes within a host were good to 28%."], "members": [{"member": "(+3/+2)", "note": "It lies on site 1 of O's 4 kinds (1 Hf and 2 Zr at a mean 2.11 Å in the crystal) and site 2 of O's 4 kinds (2 Hf and 1 Zr at a mean 2.11 Å in the crystal). Its own record has further notes. In C_O–v_O(+3), C has left its site. In C_O–v_O(+2), C has left its site.", "HSE06": 1.1, "DD-r²SCAN": 1.13, "HISS": 1.17, "r²SCAN": 1.06}, {"member": "(0/-1)", "note": "It lies on site 1 of O's 4 kinds (1 Hf and 2 Zr at a mean 2.11 Å in the crystal) and site 4 of O's 4 kinds (2 Hf and 2 Zr at a mean 2.19 Å in the crystal). -1 is never the stable charge. Its own record has further notes.", "HSE06": 1.01, "DD-r²SCAN": 1.05, "HISS": 1.1, "r²SCAN": 0.94}], "agreement": {"margin": 0.03, "all methods": {"on_each_member's_sign": {"disagree": 0}, "on_each_pair's_order": {"disagree": 0}}, "DD-r²SCAN against HSE06": {"on_each_member's_sign": {"disagree": 0}, "on_each_pair's_order": {"disagree": 0}, "mean_difference": 0.035, "mean_absolute_difference_as_percent_of_the_mean_size": 3.3, "mean_absolute_difference_in_changes_between_members_as_percent_of_their_mean_size": 11.1}, "HISS against HSE06": {"on_each_member's_sign": {"disagree": 0}, "on_each_pair's_order": {"disagree": 0}, "mean_difference": 0.08, "mean_absolute_difference_as_percent_of_the_mean_size": 7.6, "mean_absolute_difference_in_changes_between_members_as_percent_of_their_mean_size": 22.2}, "r²SCAN against HSE06": {"on_each_member's_sign": {"disagree": 0}, "on_each_pair's_order": {"disagree": 0}, "mean_difference": -0.055, "mean_absolute_difference_as_percent_of_the_mean_size": 5.2, "mean_absolute_difference_in_changes_between_members_as_percent_of_their_mean_size": 33.3}}}, {"quantity": "the classical barrier to capturing an electron, in eV, where the level is in the gap and the curves give one under 2.5", "methods_and_checks": ["DFT, in supercells of 120 to 224 sites, with the screened hybrid HSE06, r²SCAN with 1/ε∞ of exact exchange (DD-r²SCAN), the middle-range hybrid HISS and plain r²SCAN. Each has its own band edges and its own curves, along the line between the two charges' minima. A small v is a vacancy. These missed their lab check: half of 16 in HSE06 were 0.12 to 2.3 eV where the measured activation energy is under 0.09, so a high one doesn't show that the real capture is slow."], "members": [{"member": "(+3/+2)", "note": "It lies on site 1 of O's 4 kinds (1 Hf and 2 Zr at a mean 2.11 Å in the crystal) and site 2 of O's 4 kinds (2 Hf and 1 Zr at a mean 2.11 Å in the crystal). Its own record has further notes. In C_O–v_O(+3), C has left its site. In C_O–v_O(+2), C has left its site."}, {"member": "(0/-1)", "note": "It lies on site 1 of O's 4 kinds (1 Hf and 2 Zr at a mean 2.11 Å in the crystal) and site 4 of O's 4 kinds (2 Hf and 2 Zr at a mean 2.19 Å in the crystal). -1 is never the stable charge. Its own record has further notes. HSE06's rests on an extended curve.", "HSE06": 0.01, "DD-r²SCAN": 0.09, "HISS": 0.03, "r²SCAN": 0.0}]}, {"quantity": "the classical barrier to capturing a hole, in eV, where the level is in the gap and the curves give one under 2.5", "methods_and_checks": ["DFT, in supercells of 120 to 224 sites, with the screened hybrid HSE06, r²SCAN with 1/ε∞ of exact exchange (DD-r²SCAN), the middle-range hybrid HISS and plain r²SCAN. Each has its own band edges and its own curves, along the line between the two charges' minima. A small v is a vacancy. These missed their lab check: half of 16 in HSE06 were 0.12 to 2.3 eV where the measured activation energy is under 0.09, so a high one doesn't show that the real capture is slow."], "members": [{"member": "(+3/+2)", "note": "It lies on site 1 of O's 4 kinds (1 Hf and 2 Zr at a mean 2.11 Å in the crystal) and site 2 of O's 4 kinds (2 Hf and 1 Zr at a mean 2.11 Å in the crystal). Its own record has further notes. In C_O–v_O(+3), C has left its site. In C_O–v_O(+2), C has left its site."}, {"member": "(0/-1)", "note": "It lies on site 1 of O's 4 kinds (1 Hf and 2 Zr at a mean 2.11 Å in the crystal) and site 4 of O's 4 kinds (2 Hf and 2 Zr at a mean 2.19 Å in the crystal). -1 is never the stable charge. Its own record has further notes. HSE06's is over 2.5."}]}]}